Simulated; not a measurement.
{"formula": "HoVO4", "space_group": "I4_1/a", "property": "orbital make-up of the electronic states", "method": {"name": "r²SCAN, with Löwdin's projections of the states", "program": "our DFT code", "known_error": "In our tests on 61 crystals, our DFT code and VASP agreed within 0.05 eV on a centre and 1 point on a share nine times in ten, but another choice of orbitals often changes a share by 10 to 60% of itself, and typically moves a centre by 0.1 eV, or by 0.3 for an early metal's d and 0.7 for a metal's p."}, "notes": ["Our DFT code projects the states on free atoms' orbitals, made orthogonal by Löwdin's method, and our own script averages over energy, so counts and shares are approximate.", "A shell's centre is the mean energy of the middle 80% of its filled states, over all its element's atoms, and its marks are the means around their 10% and 90% points. Its count includes its share of the bonds, so a formally empty shell has one too.", "What a shell has below the lowest energy that is counted, as in the 2s bands of N, O and F, is left out, so its count can be short.", "Energies are from the valence-band top, and states are counted down to −12 eV. A shell may have gaps between its marks, so its centre is a mean and needn't be a level. Weight in a distant band can pull a mark far out, and the centre too.", "The shares of the highest filled and the lowest empty state are means over any states that are degenerate with them. Those within 0.3 eV can differ, since a flatter band nearby can outweigh that state.", "The rest of the states lies in shells that aren't named, such as most elements' outer s, or in no orbital, as between the atoms. Most metals' empty p shells aren't projected on, so their neighbours' counts and shares take in part of that weight.", "The d shell of Ho is wide enough to take in part of the neighbours' states, so its weight in the filled states can be too high.", "The remaining notes are on the crystal's structure and ground state.", "A real form can lie above another if it is made at high pressure or temperature. DFT can also misrank two forms, as r²SCAN puts rutile above anatase, and hcp Co above bcc.", "Ho is calculated as trivalent, with its 4f electrons held in the core, so their moment and levels are left out. Its PAW file is pslibrary's, regenerated with an added f projector that was set by agreement with VASP.", "The gap in r²SCAN is usually too narrow, but the 4f levels that are left out, above all Pr's and Tb's, can really lie inside a wide gap, and make the real one narrower still."], "values": {"filled_shells": {"Ho 5d": {"electrons_per_atom": 1.1, "centre_eV": -3.1, "lower_mark_eV": -4.3, "upper_mark_eV": -1.1}, "V 3d": {"electrons_per_atom": 2.9, "centre_eV": -3.36, "lower_mark_eV": -4.3, "upper_mark_eV": -1.9}, "O 2p": {"electrons_per_atom": 4.8, "centre_eV": -2.28, "lower_mark_eV": -4.1, "upper_mark_eV": -0.5}}, "shares_within_0.3_eV_of_the_valence_band_top_percent": {"O 2p": 96, "V 3d": 1, "Ho 5d": 1, "the rest": 1}, "shares_within_0.3_eV_of_the_conduction_band_bottom_percent": {"V 3d": 72, "O 2p": 18, "Ho 5d": 7, "the rest": 3}, "shares_of_the_highest_filled_state_percent": {"O 2p": 98, "the rest": 1}, "shares_of_the_lowest_empty_state_percent": {"V 3d": 77, "O 2p": 13, "Ho 5d": 4, "the rest": 6}}, "structure": {"origin_choice": 2, "cell": {"a": 5.004, "c": 11.116}, "sites": [["Ho", "4a", 0, 0.25, 0.125], ["V", "4b", 0, 0.25, 0.625], ["O", "16f", 0.1465, 0.0045, 0.2942]], "relaxed_in": "r²SCAN", "starting_structure": "a calculated one from the Materials Project"}, "ground_state": {"method": "r²SCAN", "program": "our DFT code", "energy_above_hull_meV_per_atom": 22, "magnetic_order_without_4f_moments": "none"}, "notes_on_the_results": {"notes": ["The remaining notes are on the crystal's structure and ground state.", "The crystal lies 22 meV per atom above another structure of this formula, a measured one (COD 1526061) in space group I4_1/amd."]}, "run_times": {"this_property": ["Our DFT code, r²SCAN single point with density of states (12 atoms, 6×6×6 k-mesh, 12×12×12 k-mesh for the density of states): 16 s on 16 vCPUs (AMD EPYC)."]}}